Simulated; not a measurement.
{"formula": "La6As5Te", "space_group": "C2/m", "property": "plasma frequency and Fermi velocity", "method": {"name": "r²SCAN+rVV10", "program": "The DFT code and BoltzTraP2 26.3.1", "known_error": "In our tests on 28 metals, its plasma frequencies missed the measured ones by 13% in the median and were mostly too high, most of all in the magnets Fe and FeSn, at 1.7 and 2.6 times the measured."}, "notes": ["BoltzTraP2 interpolated the bands from 165 irreducible k-points. The sums over the Fermi surface are at 300 K, without spin–orbit coupling. The plasma frequency is Drude's, unscreened. All electrons are taken to have one mean free path λ, which isn't calculated. Correlations that make electrons heavier are left out."], "values": {"plasma_frequency_eV": 2.7, "rms_fermi_velocity_1e5_m_per_s": 6.2, "resistivity_times_mean_free_path_1e-16_ohm_m2": 42.5, "lowest_plasma_frequency_eV": 2.57, "highest_plasma_frequency_eV": 2.83, "resistivity_times_mean_free_path_along_best_axis_1e-16_ohm_m2": 38.5, "resistivity_times_mean_free_path_along_worst_axis_1e-16_ohm_m2": 46.5}, "structure": {"cell": {"a": 7.621, "b": 13.199, "c": 7.614, "beta": 109.51}, "sites": [["La", "4i", 0.2395, 0, 0.7574], ["La", "8j", 0.2409, 0.1733, 0.2432], ["As", "2a", 0, 0, 0], ["As", "4g", 0, 0.3368, 0], ["As", "4h", 0, 0.1672, 0.5], ["Te", "2d", 0, 0.5, 0.5]], "relaxed_in": "r²SCAN+rVV10", "starting_structure": "a calculated one from the Alexandria database"}, "ground_state": {"method": "r²SCAN+rVV10", "program": "dft", "energy_above_hull_meV_per_atom": 0, "magnetic_order": "none"}, "notes_on_the_results": {"notes": ["The plasma frequency is 2.83 eV normal to the bc plane, 2.69 along b and 2.57 along c, with a root mean square of 2.70. On their own k-mesh, these sums have 0.22 states per eV and atom at the Fermi level.", "The resistivity times λ is 38.5 × 10⁻¹⁶ Ω m² at 4° from the normal to the bc plane, 43.3 along b and 46.5 at 4° from c, with a harmonic mean of 42.5."]}, "run_times": {"this_property": ["r²SCAN+rVV10 single point with band energies, 3 runs (12 atoms, 5×5×5 k-mesh): from 13 s (bands at 68 k-points) to 47 s (bands at 165 k-points) on 16 vCPUs, summing to 93 s.", "BoltzTraP2, band interpolation and Boltzmann transport, 2 runs (12 atoms, 3 bands): 3 s (68 irreducible k-points) and 4 s (165 irreducible k-points) on 4 vCPUs (AMD EPYC).", "Together these used 25 vCPU-minutes."]}}